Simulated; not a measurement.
{"formula": "GaAlSb2", "space_group": "P-4m2", "property": "a dopant's or impurity's charge states, levels and formation energy", "of": {"defect": "I on Sb's site"}, "series": ["Guests on Sb's site in GaAlSb2 (P-4m2)", "I on Sb's site in different crystals"], "results": {"r²SCAN+rVV10": {"method": {"name": "r²SCAN+rVV10 supercell at one k-point, searched from several starting structures in PBEsol, corrected for its size, and set against HSE06's band edges, with the energies of the states that are stable or nearly so from a larger supercell of 96 atoms at four k-points", "program": "VASP 6.6.1 for the supercells and the alignment of the band edges, and our DFT code for the host's permittivities, gap in HSE06 and competing phases, with our own scripts for the search, the relaxations and the size correction", "known_error": "As it's run here, against 16 measured levels of s and p elements on a site (12 in Si or Ge), this method was 0.09 eV off on average, or 7% of the gap (34% at worst), where guessing mid-gap is 31% off. That passed our mark. It gave no value for 2 more. The tests of the method as it's run here weren't blind: the calculation, and our rules for which values count, were refined after results on those cases had been seen, though nothing was fitted to them. Formation energies were checked only for 8 interstitial 3d metals in Si, and were 0.43 eV (16%) from measured ones on average, and mostly too low.", "formation_energies": "They are VASP's, all lowered by 0.05 eV, which is our DFT code's difference from it on single points at a charge of +2, each with its own elements. That is because VASP's PAW files here are lighter."}, "values": {"host_band_gap_in_HSE06_eV": 1.09, "stable_charges": [2, 0], "further_charges_may_be_stable": true, "transition_levels": [{"charges": "+2/0", "above_valence_band_eV": 0.88, "below_conduction_band_eV": 0.21}], "formation_energy_with_fermi_level_at_valence_band_top_eV": {"+2": 0.78, "0": 2.54, "-1": 3.95, "-2": 5.46}, "formation_energy_with_fermi_level_in_mid_gap_eV": 1.88, "growth_for_these_energies": {"favours_the_defect": "most", "chemical_potentials_from_elements_at_0_K_eV": {"I": -1.06, "Sb": -0.41}, "in_equilibrium_with": ["elemental Ga", "I₂ gas at 1000 K and 1 bar", "solid GaSb from the Materials Project"]}}, "bader_charges": {"method": "Bader's partition of r²SCAN+rVV10's density in our DFT code, on VASP's structures and spins, in units of e. They are usually much smaller than formal charges.", "by_the_cell's_charge": {"+2": {"guest": -0.68, "atom_that_it_replaces": -1.12, "nearest_neighbours": [{"element": "Ga", "count": 2, "mean_charge": 0.45, "in_the_perfect_crystal": 0.4}, {"element": "Al", "count": 2, "mean_charge": 1.84, "in_the_perfect_crystal": 1.84}]}, "0": {"guest": -0.73, "atom_that_it_replaces": -1.12, "nearest_neighbours": [{"element": "Ga", "count": 1, "mean_charge": 0.42, "in_the_perfect_crystal": 0.4}, {"element": "Al", "count": 2, "mean_charge": 1.84, "in_the_perfect_crystal": 1.84}]}}}, "second_code": {"method": "Our DFT code repeated the stable states in r²SCAN+rVV10 as single points on VASP's structures and spins, with its own PAW files and its own energies of the elements. It then searched each for a lower electronic state, with the spin free and the atoms held. The structures, the band edges, any change in a larger supercell and any hydrogen-like estimate are taken from the first calculation, so those aren't checked.", "levels_above_valence_band": {"(+2/0)": {"VASP_eV": 0.88, "dft_eV": 0.91, "difference_as_percent_of_the_gap": 2.6}}, "formation_energy_from_the_elements_in_mid_gap": {"VASP_eV": 1.28, "dft_eV": 1.23, "difference_as_percent": -4.2}, "search_by_charge": {"+2": "It found no state more than 0.05 eV lower.", "0": "It found no state more than 0.05 eV lower."}}, "g0w0": {"method": "Our DFT code ran G₀W₀ from r²SCAN, without spin–orbit coupling, on the host's own cell, with a k-mesh of 5×5×3, and on the defect's closed shells, with the supercell's 48 sites and one k-point. A closed shell's quasiparticle gives the level with the atoms held, and our own code corrects that for the cell's size, taking its charge as a point. VASP's energy of the relaxation that follows is added where an electron leaves, and subtracted where one arrives. A level that takes several electrons at once is the mean of its steps. These levels weren't converged in the cell's size or checked against measurements, and a d or f level can depend strongly on the functional from which G₀W₀ starts.", "host's_gap_eV": 1.2, "levels": {"(+2/0)": {"r²SCAN+rVV10's_level_as_percent_of_HSE06's_gap": 80, "G₀W₀'s_level_above_its_valence_band_eV": 0.93, "as_percent_of_its_gap": 78, "steps": [{"from_charge": 2, "to_charge": 1, "G₀W₀'s_level_with_the_atoms_held_eV": 1.16, "r²SCAN+rVV10's_relaxation_energy_eV": 0.13, "change_in_a_larger_supercell_eV": 0.05}, {"from_charge": 0, "to_charge": 1, "G₀W₀'s_level_with_the_atoms_held_eV": 0.27, "change_in_a_larger_supercell_eV": 0.05}]}}}}, "HSE06": {"method": {"name": "HSE06 supercell at one k-point, with the atoms relaxed from where r²SCAN+rVV10 left them after a search in PBEsol, and corrected for its size, with r²SCAN+rVV10's changes of energy in a larger supercell of 96 atoms at four k-points", "program": "Our DFT code, after the semilocal runs in VASP 6.6.1, with our own scripts for the search, the relaxations and the size correction", "known_error": "As it's run here, against 18 measured levels of s and p elements on a site (13 in Si or Ge), this method was 0.08 eV off on average, or 9% of the gap (36% at worst), and mostly too high, where guessing mid-gap is 32% off. That passed our mark. The tests of the method as it's run here weren't blind: the calculation, and our rules for which values count, were refined after results on those cases had been seen, though nothing was fitted to them."}, "values": {"host_band_gap_eV": 1.09, "stable_charges": [2, 0], "transition_levels": [{"charges": "+2/0", "above_valence_band_eV": 0.9, "below_conduction_band_eV": 0.19}]}}, "DD-RSH-CAM": {"method": {"name": "DD-RSH-CAM supercell at one k-point, with the atoms relaxed from where r²SCAN+rVV10 left them after a search in PBEsol, and corrected for its size, with r²SCAN+rVV10's changes of energy in a larger supercell of 96 atoms at four k-points", "program": "Our DFT code, after the semilocal runs in VASP 6.6.1, with our own scripts for the search, the relaxations and the size correction", "known_error": "As it's run here, against 16 measured levels of s and p elements on a site (13 in Si or Ge), this method was 0.10 eV off on average, or 10% of the gap (42% at worst), and mostly too high, where guessing mid-gap is 31% off. That passed our mark. It gave no value for 2 more. The tests of the method as it's run here weren't blind: the calculation, and our rules for which values count, were refined after results on those cases had been seen, though nothing was fitted to them."}, "values": {"host_band_gap_eV": 1.16, "stable_charges": [2, 0], "transition_levels": [{"charges": "+2/0", "above_valence_band_eV": 0.89, "below_conduction_band_eV": 0.27}]}}}, "formation_energy_from_the_elements_in_mid_gap": {"about": "The guest comes from its element at 0 K, and any atom that it replaces returns to its own, so no compound limits their chemical potentials. The Fermi level is in the middle of HSE06's gap, and each method has its own lowest charge there. The elements have r²SCAN's structures and magnetic orders in each method, but for weak moments and moves worth under 0.05 eV, and any change that r²SCAN found in a larger supercell is added in each. Unless it's noted otherwise, the r²SCAN and rev-vdW-DF2 values are VASP's, shifted by our DFT code's difference from it on single points in r²SCAN. The HSE06 value comes from the same code and supercells as its levels, with no dispersion forces. The rev-vdW-DF2 value comes from single points in VASP on r²SCAN's structures and spins, at each charge within 0.5 eV of the lowest in r²SCAN. HSE06's and rev-vdW-DF2's formation energies haven't been checked against measurements.", "r²SCAN+rVV10": {"program": "VASP, shifted towards our DFT code", "charge": 2, "energy_eV": 1.23}, "HSE06": {"program": "our DFT code", "charge": 2, "energy_eV": 1.32, "by_charge_with_fermi_level_at_valence_band_top_eV": {"+2": 0.23, "0": 2.04}}, "rev-vdW-DF2": {"program": "VASP, shifted towards our DFT code", "charge": 2, "energy_eV": 1.1}, "agreement": {"on_the_sign": "they agree", "spread_eV": 0.22, "spread_as_percent_of_the_mean_size": 18}}, "explaining_quantities": {"about": "These are for the first supercell, and the charges that came out stable, except those whose energy is only an estimate. Each functional relaxes from the last one's structure, and stops once it's predicted to gain under 8 meV more (16 in r²SCAN, after its first step), so distances may be a few hundredths of an Å off its own minimum, or still the last one's. One k-point can split bonds that should be equal, by as much as 6% for a soft centre in a narrow gap, and so a splitting of that size doesn't show a real distortion. A guest's move off its site may be false too. Orbitals are Kohn–Sham ones at the supercell's one k-point, which misses the band edges, and count from that functional's own valence-band top with no correction for the cell's charge, so they aren't transition levels. The nearest atoms needn't all be bonded.", "host_band_edges_on_r²SCAN+rVV10's_structure_with_the_mean_potentials_aligned": {"r²SCAN+rVV10": {"valence_band_top_eV": 0.0, "conduction_band_bottom_eV": 0.73}, "HSE06": {"valence_band_top_eV": -0.23, "conduction_band_bottom_eV": 0.86}}, "host_static_permittivity_in_r²SCAN_principal_values": [13.6, 13.6, 13.6], "r²SCAN+rVV10": {"moments_and_shares": "within VASP's atomic spheres", "nearest_atoms_of_the_replaced_atom_Å": {"Ga": [2.65, 2.65], "Al": [2.66, 2.66]}, "by_charge": {"+2": {"no_atom_moved_in_this_functional": true, "nearest_atoms_Å": {"Al": [2.84, 2.84], "Ga": [3.04, 3.08]}, "guest_off_its_site_Å": 0.05, "largest_move_of_a_host_atom_Å": 0.4, "the_cell's_moment_μB": 0, "highest_filled_orbital": {"percent_on_the_guest": 2}, "lowest_empty_orbital": {"eV": 1.12, "percent_on_the_guest": 8}}, "0": {"nearest_atoms_Å": {"Al": [2.78, 2.79], "Ga": [3.01], "Sb": [4.16]}, "guest_off_its_site_Å": 0.08, "largest_move_of_a_host_atom_Å": 1.91, "the_cell's_moment_μB": 0, "highest_filled_orbital": {"eV": 0.12, "percent_on_the_guest": 1}, "lowest_empty_orbital": {"eV": 1.31, "percent_on_the_guest": 7}}}}, "HSE06": {"moments_and_shares": "Hirshfeld's and Voronoi's, in our DFT code", "nearest_atoms_of_the_replaced_atom_Å": {"Ga": [2.65, 2.65], "Al": [2.66, 2.66]}, "by_charge": {"+2": {"no_atom_moved_in_this_functional": true, "nearest_atoms_Å": {"Al": [2.84, 2.84], "Ga": [3.05, 3.09]}, "guest_off_its_site_Å": 0.05, "largest_move_of_a_host_atom_Å": 0.4, "the_cell's_moment_μB": 0, "highest_filled_orbital": {"percent_on_the_guest": 1}, "lowest_empty_orbital": {"eV": 1.51, "percent_on_the_guest": 6}}, "0": {"nearest_atoms_Å": {"Al": [2.78, 2.78], "Ga": [3.02], "Sb": [4.22]}, "guest_off_its_site_Å": 0.08, "largest_move_of_a_host_atom_Å": 1.88, "the_cell's_moment_μB": 0, "highest_filled_orbital": {"eV": 0.24, "percent_on_the_guest": 1}, "lowest_empty_orbital": {"eV": 1.69, "percent_on_the_guest": 6}}}}, "DD-RSH-CAM": {"moments_and_shares": "Hirshfeld's and Voronoi's, in our DFT code", "nearest_atoms_of_the_replaced_atom_Å": {"Al": [2.65, 2.65], "Ga": [2.66, 2.66]}, "by_charge": {"+2": {"no_atom_moved_in_this_functional": true, "nearest_atoms_Å": {"Al": [2.83, 2.83], "Ga": [3.05, 3.09]}, "guest_off_its_site_Å": 0.05, "largest_move_of_a_host_atom_Å": 0.4, "the_cell's_moment_μB": 0, "highest_filled_orbital": {"eV": -0.35, "percent_on_the_guest": 1}, "lowest_empty_orbital": {"eV": 1.52, "percent_on_the_guest": 6}}, "0": {"nearest_atoms_Å": {"Al": [2.77, 2.78], "Ga": [3.02], "Sb": [4.17]}, "guest_off_its_site_Å": 0.08, "largest_move_of_a_host_atom_Å": 1.88, "the_cell's_moment_μB": 0, "highest_filled_orbital": {"eV": 0.25, "percent_on_the_guest": 1}, "lowest_empty_orbital": {"eV": 1.69, "percent_on_the_guest": 6}}}}}, "structure": {"host": {"relaxed_in": "r²SCAN+rVV10", "relaxed_by": "our DFT code", "cell": {"a": 4.338, "c": 6.129}, "sites": [["Ga", "1a", 0, 0, 0], ["Al", "1c", 0.5, 0.5, 0.5], ["Sb", "2g", 0, 0.5, 0.2487]], "starting_structure": "an ordered model of a disordered alloy, made by putting other elements into a structure from the Materials Project or the Crystallography Open Database and relaxing it with the learned potential PET-OMat"}, "defect_in_r²SCAN+rVV10": {"supercell_vectors_Å": [[-4.338, -8.677, -6.129], [4.338, -8.677, 6.129], [-8.677, 4.338, 6.129]], "the_16_nearest_atoms_from_the_guest_by_charge_Å": {"+2": [["Al", 2.33, 0.0, 1.63], ["Al", -2.33, 0.0, 1.62], ["Ga", 0.0, 2.47, -1.78], ["Ga", 0.0, -2.5, -1.8], ["Sb", -2.15, 2.2, 3.05], ["Sb", -4.33, -0.01, -0.1], ["Sb", -2.15, -2.2, 3.05], ["Sb", 2.15, -2.21, 3.05], ["Sb", 2.15, 2.2, 3.05], ["Sb", 4.34, -0.01, -0.09], ["Sb", 0.0, 4.39, -0.01], ["Sb", 2.22, 2.15, -3.12], ["Sb", -0.02, -4.4, -0.01], ["Sb", -2.22, 2.15, -3.13], ["Sb", -2.22, -2.16, -3.13], ["Sb", 2.22, -2.17, -3.13]], "0": [["Al", -2.28, 0.07, 1.6], ["Al", 2.26, 0.09, 1.62], ["Ga", -0.02, 2.46, -1.73], ["Sb", -2.15, -2.0, -2.95], ["Sb", 2.15, -1.95, -3.01], ["Sb", 2.16, -2.14, 3.04], ["Sb", -0.04, -4.31, -0.04], ["Sb", -2.18, -2.13, 3.05], ["Sb", 4.32, 0.08, -0.05], ["Sb", -4.34, 0.06, -0.05], ["Sb", -2.14, 2.26, 3.06], ["Sb", 0.08, 4.37, 0.04], ["Sb", 2.18, 2.26, 3.09], ["Sb", 2.2, 2.25, -3.12], ["Sb", -2.22, 2.22, -3.16], ["Ga", 0.03, -3.66, -2.66]]}}}, "notes": {"on all the methods": ["Charges from +2 to −2 were calculated, in a supercell of 48 atoms whose images lie 11.5 Å apart. There, at one mean-value k-point, away from Γ, VASP relaxed 74 defect structures with PBEsol, and then, with r²SCAN+rVV10, the best at each charge that the defect held. A relaxation stops, often at its first step in the second functional, once it is predicted to gain under 4 meV more in the first or 8 meV in the second (16 after its first step), and that gain is counted. One that runs out of steps may have up to 50 meV left. The size correction (after Kumagai and Oba) uses a static permittivity of 13.6. Of the structures in PBEsol, 40 began from random distortions, at charges of +2, +1, 0 and −1. Where PBEsol left other forms near the best there, the lowest few were relaxed in r²SCAN+rVV10 too. Last, ten in PBEsol began from the best structure of a nearby charge. That stage found no clearly lower state that is counted.", "Only the nearest neighbours are listed, so longer bonds may be left out.", "Every value leaves out spin–orbit coupling, which in r²SCAN+rVV10 narrows the host's gap by 0.21 eV (28%).", "The host was relaxed with its symmetry kept. On a coarser k-mesh that both codes took, VASP's gap with the supercell's PAW files differs from our DFT code's in HSE06 by +0.032 eV (+2.9%), and in DD-RSH-CAM by +0.132 eV (+11.2%). The conduction-band bottom is set by our DFT code's gap, so depths below it from VASP's cells would change by as much against VASP's own.", "DD-RSH-CAM's share of exact exchange comes from the electronic permittivity in r²SCAN, and wasn't made self-consistent. Fitted to the screening in the random-phase approximation on r²SCAN's bands, its inverse range is 1.15 Å⁻¹.", "The search can still miss a lower structure. In 91 settled defects of a random sample, twelve further random starting structures at each charge that they held lowered the least energy at some Fermi level by over 0.1 eV in 11, in r²SCAN's first supercell. The median of those falls was 0.4 eV (17% of the gap), and the largest 1.9 eV. Counting unstable charges too, 27 of 424 states fell by over 0.1 eV. This record's values include no such further random structures.", "To scale any error here, 0.1 eV is 9.1% of this crystal's gap in HSE06. The tests and other runs of ours that the methods' notes cite mostly used earlier builds of the programs."], "on r²SCAN+rVV10": ["Aligned by the mean electrostatic potential, HSE06's valence-band top lies 0.23 eV below r²SCAN+rVV10's, and its conduction-band bottom 0.13 eV above r²SCAN+rVV10's, whose gap is 0.73 eV with the supercell's settings. Unless it is said below, a deep level stays put while those edges move, so its depth changes by that edge's shift.", "With r²SCAN+rVV10, VASP also relaxed the states that are stable or nearly so in a larger supercell, of 96 atoms whose images lie 15.0 Å apart, and corrected them likewise. That changed their energies by +0.02 eV at +2 and +0.11 eV at 0. In that cell they and the perfect crystal were last relaxed with four k-points in place of one, which by itself changed their energies by up to 0.06 eV. One more state was run in that cell, but at a charge of +1, a carrier that was held in the first cell didn't stay localised there by our test, which can be too strict, so its energy is less sure. The results include those changes, while the structures and the relaxation that follows a capture are the first cell's. Any other charge takes the change of the nearest one that was repeated. Counting from the valence-band top, the first cell alone gave (+2/0) at 0.83 eV.", "The level (+2/0) takes more than one electron at once, but there the charge +1 lies 0.04 eV higher with its electron self-trapped (and its self-interaction taken out), so near that a negative U isn't shown. No negative state was found to be stable in the gap (though the crossing (0/−1) lies only 0.32 eV inside the conduction band).", "At a charge of +2, it has 2 Al at 2.84 Å and 2 Ga at 3.04 to 3.08 Å, where Sb had 2 Ga at 2.65 Å and 2 Al at 2.66 Å. At a charge of 0, it has 2 Al at 2.78 Å and 1 Ga at 3.01 Å, where Sb had 2 Ga at 2.65 Å and 2 Al at 2.66 Å (of which 1 Ga is now 4.52 Å away), and one Ga atom has moved 1.9 Å away from the defect's site.", "At a charge of −2 it or the atoms near it can rearrange, but the best such structure that was found misses being stable by 0.73 eV where it comes nearest: it has 2 Al at 2.70 to 2.74 Å and 1 Ga at 3.18 Å, where Sb had 2 Ga at 2.65 Å and 2 Al at 2.66 Å (of which 1 Ga is now 4.20 Å away), and lies 1.0 Å off the site, and one Ga atom has moved 1.9 Å away from the defect's site.", "These energies put the crystal 4 meV per atom above its competing phases of other formulas, which is within the functional's error, so it is taken as level with them, which narrows the chemical potentials' range or fixes them.", "The following capture's numbers are only for information, and aren't settled, since one of its two states is never stable. At a charge of +1 the defect can capture a hole from the valence-band top, which frees 0.92 eV. The atoms then move, by 4.9 amu^½ Å in mass-weighted distance, and give 0.29 eV to phonons, so the emission peaks at 0.64 eV. By the forces that set off that motion, the phonons' mean energy is 17 meV, and so the Huang–Rhys factor is 17. That makes the band 0.16 eV wide at half its height in the cold, and 0.29 eV at 300 K. The two states' parabolas cross 0.36 eV up, which is the classical barrier to capture without light. Any error in HSE06's gap passes into these energies. This capture is at the level (+2/+1), 0.92 eV above the valence-band top and 0.17 eV below the conduction-band bottom. That isn't among the levels above, since the state at a charge of +1 misses being stable by 0.04 eV where it comes nearest. In that state the electron traps itself. 39% of its orbital is on one Ga, with 10% on one I and 20% in all on three Sb nearby. The Ga's 3 bonds to Sb, of 2.61 Å, lengthen by 0.04 Å, and its bond to I, of 3.08 Å, lengthens by 0.05 Å. The Ga moves 0.23 Å relative to those neighbours.", "With the Fermi level at the valence-band top, the formation energy is 1.71 eV at a charge of +1. By these runs that charge is never stable.", "I₂ is taken as no richer than at 1000 K and 1 bar, and all else is at 0 K.", "The chemical potentials rest on energies at 0 K in r²SCAN+rVV10, by our DFT code, of the elements, the host and any competing phases, each relaxed within its symmetry and searched for lower magnetic states in small cells. Those phases were picked from lists of known and predicted crystals by earlier calculations and learned potentials' estimates, so one may have been missed. Unmeasured cells that seem to be only the host with a little of the guest weren't counted."], "on HSE06": ["Our DFT code then relaxed the perfect cell and six of the defect's structures in HSE06, on the same lattice but without dispersion forces. The perfect cell's atoms moved by up to 0.01 Å, which gained 0.00 eV, and the defect's structures were given the same moves beforehand. The valence-band top and the gap of 1.09 eV are HSE06's by our DFT code for the crystal's own cell, whose atoms were relaxed likewise, but on a k-mesh and with its symmetry kept. That hardly changed the gap.", "At each structure's end our DFT code searched for a lower electronic state, with the net spin free. The atoms were held in that search, so it can miss a state that is lower only once they have moved. For the states that count it found none more than 0.03 eV lower.", "With r²SCAN+rVV10, VASP also relaxed the states that are stable or nearly so in a larger supercell, of 96 atoms whose images lie 15.0 Å apart, and corrected them likewise. That changed their energies by +0.02 eV at +2 and +0.11 eV at 0. In that cell they and the perfect crystal were last relaxed with four k-points in place of one, which by itself changed their energies by up to 0.06 eV. One more state was run in that cell, but at a charge of +1, a carrier that was held in the first cell didn't stay localised there by our test, which can be too strict, so its energy is less sure. HSE06 wasn't run in that cell, and its energies at those charges are given the same changes. Any other charge takes the change of the nearest one that was repeated.", "As the Fermi level rises through the gap, the defect's charge goes from +2 to 0. (+2/0) lies 0.90 eV above the valence-band top and 0.19 eV below the conduction-band bottom. It takes more than one electron at once (negative U), and there the charge +1 lies 0.12 eV higher. No negative state was found to be stable in the gap (though the crossing (0/−1) lies only 0.37 eV inside the conduction band).", "Counting from the valence-band top, the study from r²SCAN+rVV10's energies, in the same gap, has (+2/0) at 0.88 eV.", "At a charge of +2, it has 2 Al at 2.84 Å and 2 Ga at 3.05 to 3.09 Å, where Sb had 2 Ga at 2.65 Å and 2 Al at 2.66 Å. At a charge of 0, it has 2 Al at 2.78 Å and 1 Ga at 3.02 Å, where Sb had 2 Ga at 2.65 Å and 2 Al at 2.66 Å (of which 1 Ga is now 4.52 Å away), and one Ga atom has moved 1.9 Å away from the defect's site.", "At a charge of −2 it can rearrange, but the best such structure that was found misses being stable by 0.74 eV where it comes nearest: it has 2 Al at 2.69 to 2.73 Å and 1 Ga at 3.20 Å, where Sb had 2 Ga at 2.65 Å and 2 Al at 2.66 Å (of which 1 Ga is now 4.19 Å away), and lies 1.0 Å off the site, and one Ga atom has moved 1.9 Å away from the defect's site.", "The defect's own relaxation in HSE06 gained 0.00 eV at +2, 0.01 eV at +1, 0.01 eV at 0, 0.01 eV at −1 and 0.02 eV at −2.", "The following capture's numbers are only for information, and aren't settled, since one of its two states isn't counted as stable. At a charge of 0 the defect can capture a hole from the valence-band top, which frees 0.79 eV. The atoms then move, by 6.3 amu^½ Å in mass-weighted distance, and give 0.48 eV to phonons, so the emission peaks at 0.30 eV. By the forces that set off that motion, the phonons' mean energy is 15 meV, and so the Huang–Rhys factor is 31. That makes the band 0.20 eV wide at half its height in the cold, and 0.38 eV at 300 K. The two states' parabolas cross 0.05 eV up, which is the classical barrier to capture without light. Any error in HSE06's gap passes into these energies. This capture is at the level (+1/0), 0.79 eV above the valence-band top and 0.31 eV below the conduction-band bottom. That isn't among the levels above, since the state at a charge of +1 misses being stable by 0.12 eV where it comes nearest. In that state, with one unpaired electron and 30% of the atoms' spin on one Ga, it has 2 Al at 2.79 Å and 1 Ga at 2.98 Å, where Sb had 2 Ga at 2.65 Å and 2 Al at 2.66 Å (of which 1 Ga is now 3.93 Å away), and one Ga atom has moved 1.2 Å away from the defect's site."], "on DD-RSH-CAM": ["Our DFT code then relaxed the perfect cell and six of the defect's structures in DD-RSH-CAM, on the same lattice but without dispersion forces. The perfect cell's atoms moved by up to 0.02 Å, which gained 0.02 eV, and the defect's structures were given the same moves beforehand. The valence-band top and the gap of 1.16 eV are DD-RSH-CAM's by our DFT code for the crystal's own cell, whose atoms were relaxed likewise, but on a k-mesh and with its symmetry kept. That narrowed the gap by 0.01 eV. DD-RSH-CAM's share of exact exchange falls from 100% at short range to 8% at long range, which is the inverse of the crystal's electronic permittivity, and is half way between at 0.4 Å.", "At each structure's end our DFT code searched for a lower electronic state, with the net spin free. The atoms were held in that search, so it can miss a state that is lower only once they have moved. For the states that count it found none more than 0.03 eV lower.", "With r²SCAN+rVV10, VASP also relaxed the states that are stable or nearly so in a larger supercell, of 96 atoms whose images lie 15.0 Å apart, and corrected them likewise. That changed their energies by +0.02 eV at +2 and +0.11 eV at 0. In that cell they and the perfect crystal were last relaxed with four k-points in place of one, which by itself changed their energies by up to 0.06 eV. One more state was run in that cell, but at a charge of +1, a carrier that was held in the first cell didn't stay localised there by our test, which can be too strict, so its energy is less sure. DD-RSH-CAM wasn't run in that cell, and its energies at those charges are given the same changes. Any other charge takes the change of the nearest one that was repeated.", "As the Fermi level rises through the gap, the defect's charge goes from +2 to 0. (+2/0) lies 0.89 eV above the valence-band top and 0.27 eV below the conduction-band bottom. It takes more than one electron at once (negative U), and there the charge +1 lies 0.13 eV higher. No negative state was found to be stable in the gap (though the crossing (0/−1) lies only 0.30 eV inside the conduction band).", "Counting from the valence-band top, the study from r²SCAN+rVV10's energies, in HSE06's gap of 1.1 eV, has (+2/0) at 0.88 eV. That puts (+2/0) 0.21 eV below HSE06's conduction-band bottom.", "At a charge of +2, it has 2 Al at 2.83 Å and 2 Ga at 3.05 to 3.09 Å, where Sb had 2 Al at 2.65 Å and 2 Ga at 2.66 Å. At a charge of 0, it has 2 Al at 2.78 Å and 1 Ga at 3.02 Å, where Sb had 2 Al at 2.65 Å and 2 Ga at 2.66 Å (of which 1 Ga is now 4.49 Å away), and one Ga atom has moved 1.9 Å away from the defect's site.", "At a charge of −2 it can rearrange, but the best such structure that was found misses being stable by 0.58 eV where it comes nearest: it has 2 Al at 2.69 to 2.73 Å and 1 Ga at 3.17 Å, where Sb had 2 Al at 2.65 Å and 2 Ga at 2.66 Å (of which 1 Ga is now 4.16 Å away), and lies 1.0 Å off the site, and one Ga atom has moved 1.9 Å away from the defect's site.", "The defect's own relaxation in DD-RSH-CAM gained 0.00 eV at +2, 0.00 eV at +1, 0.01 eV at 0, 0.01 eV at −1 and 0.02 eV at −2.", "The following capture's numbers are only for information, and aren't settled, since one of its two states isn't counted as stable. At a charge of 0 the defect can capture a hole from the valence-band top, which frees 0.77 eV. The atoms then move, by 6.5 amu^½ Å in mass-weighted distance, and give 0.44 eV to phonons, so the emission peaks at 0.33 eV. By the forces that set off that motion, the phonons' mean energy is 15 meV, and so the Huang–Rhys factor is 28. That makes the band 0.19 eV wide at half its height in the cold, and 0.36 eV at 300 K. The two states' parabolas cross 0.06 eV up, which is the classical barrier to capture without light. Any error in DD-RSH-CAM's gap passes into these energies. This capture is at the level (+1/0), 0.77 eV above the valence-band top and 0.39 eV below the conduction-band bottom. That isn't among the levels above, since the state at a charge of +1 misses being stable by 0.13 eV where it comes nearest. In that state, with one unpaired electron, it has 2 Al at 2.78 Å and 1 Ga at 2.98 Å, where Sb had 2 Al at 2.65 Å and 2 Ga at 2.66 Å (of which 1 Ga is now 3.89 Å away), and one Ga atom has moved 1.2 Å away from the defect's site."]}, "run_times": ["HSE06 single point, with a search for lower states, in our DFT code, 2 runs (48 atoms): 128 to 342 s each on 8 vCPUs (AMD EPYC, Intel Xeon).", "HSE06 relaxation, with a search for lower states, in our DFT code, 7 runs (48 atoms): 73 to 717 s each on 8 vCPUs (AMD EPYC, Intel Xeon).", "HSE06 band edges of the host in our DFT code (4 atoms): 7 s on 16 vCPUs (AMD EPYC).", "HSE06 relaxation of the host's own cell in our DFT code (4 atoms): 20 s on 8 vCPUs (Intel Xeon).", "HSE06 band edges of the host in our DFT code (4 atoms): 28 s on 8 vCPUs (Intel Xeon).", "DD-RSH-CAM single point, with a search for lower states, in our DFT code, 2 runs (48 atoms): 149 to 363 s each on 8 vCPUs (AMD EPYC, Intel Xeon).", "DD-RSH-CAM relaxation, with a search for lower states, in our DFT code, 7 runs (48 atoms): 109 to 839 s each on 8 vCPUs (AMD EPYC, Intel Xeon).", "DD-RSH-CAM band edges of the host in our DFT code (4 atoms): 7 s on 16 vCPUs (AMD EPYC).", "DD-RSH-CAM relaxation of the host's own cell in our DFT code (4 atoms): 11 s on 8 vCPUs (AMD EPYC).", "DD-RSH-CAM band edges of the host in our DFT code (4 atoms): 43 s on 8 vCPUs (Intel Xeon).", "HSE06 single point of a reference in our DFT code, 2 runs (2 to 4 atoms): 17 to 18 s each on 8 vCPUs (AMD EPYC).", "r²SCAN+rVV10 single point, with a search for lower states, in our DFT code, 3 runs (48 atoms): 46 to 76 s each on 8 vCPUs (AMD EPYC, Intel Xeon).", "r²SCAN+rVV10 single point of a reference in our DFT code, 2 runs (2 to 4 atoms): 7 to 18 s each on 8 vCPUs (Intel Xeon).", "G₀W₀ of the host in our DFT code (4 atoms): 17 s on 16 vCPUs (AMD EPYC).", "G₀W₀ of a doped supercell in our DFT code, 2 runs (48 atoms): 58 to 158 s each on 16 vCPUs (AMD EPYC, Intel Xeon)."]}